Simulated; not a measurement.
{"step": "NiH(tmeda)Cl* → Ni(tmeda)Cl* + H*", "abbreviations": {"tmeda": "tetramethylethylenediamine, C6H16N2"}, "face": "NiAl(100)", "about": "Part of a network of reactions for the thermal atomic layer deposition of NiAl on itself. The slab was cut from the crystal at rev-vdW-DF2's lattice (a = 2.881 Å), and is 8.6 Å thick, with its lowest 57% of atoms held and Al outermost. In rev-vdW-DF2 its surface energy is 26% above that of the lowest face that was tried, (110), at chemical potentials midway between those of the film's equilibria with its two neighbouring solids. In rev-vdW-DF2's tests of this slab with Cl, CO and an adatom, a finer k-mesh than the energies' moved an energy of adsorption by up to 0.02 eV (1.4%), a wider cell (where the site was the same) by 0.007 eV (0.4%), and more held layers by 0.03 eV (1.9%), where the percentages are of those energies' mean size.", "method": "Plane-wave PAW DFT in our DFT code. rev-vdW-DF2 made the structures and vibrations, from starts that learned potentials proposed, and r²SCAN+rVV10, optB88-vdW and RPBE are single points on those structures. optB88-vdW is close kin to rev-vdW-DF2, so their agreement shows little, and RPBE has no dispersion, so it binds large fragments too weakly. A star marks what is adsorbed. Each fragment is alone in its cell on a clean face, where a film that grows is crowded and rough. Energies are electronic, with no zero-point energy unless they say so. The slab is Al72Ni54, with its lowest 72 atoms held, in a cell of 1.49 nm² by 27.5 Å, with a dipole correction. Its k-mesh is 2×2 shifted for structures and 3×3 shifted for energies, which are extrapolated from a Gaussian smearing of 0.2 eV. Each energy had a search for lower electronic states. rev-vdW-DF2's also tested for a magnet, and the other methods have spin only where it found one. Wavenumbers are with the slab held still, so by the reduced mass the stretch of a bond to one of its atoms is too low, by up to about half where that atom is much the lighter. Reactants and products are each at their lowest found, and apart, from runs that aren't among those timed here. Atoms count as bonded within 1.22 times the sum of their covalent radii plus 0.1 Å, and hollows of different stacking aren't told apart.", "search": "The learned potential PET-MAD began 18 scans and 40 guesses with the bonds half made, and refined the lowest, which it also tried at 24 other places. Another learned potential climbed from 32 copies of the lowest tops. DFT tried 2 of the lowest paths, and a lower one may exist. Moves between sites and conformers are taken to be faster than the step. One calculator jumped between all these structures, which is the likely cause of any warning on its trajectory's energy.", "known_errors": ["Against 15 barriers of small molecules on Ru, Rh, Ir and NiAl, derived from measurements (three are those of functionals that match molecular beams, one of them RPBE), the mean absolute error was 0.41 eV (46% of the mean size) in rev-vdW-DF2, 0.50 (55%) in r²SCAN+rVV10, 0.35 (39%) in optB88-vdW and 0.16 (18%) in RPBE. On average rev-vdW-DF2 put the 7 from the gas 0.56 eV (77%) too low, the 5 splittings on the surface 0.29 eV (31%) too low and the 3 recombinations 0.28 eV (22%) too high. In rev-vdW-DF2, 29 differences between them of over 0.2 eV (0.87 on average) were 58% off, and 86% had the right sign. So rev-vdW-DF2 missed our pass mark (0.2 eV and 25%, with differences under 50% off and 85% right in sign). RPBE met it. Trends between faces are barely tested. No measured case had a halogen, a precursor or a large ligand, or was on Mo or a silicide.", "In all 26 whole reactions that were checked against tabulated enthalpies (of metal halides, carbonyls and RuO₄), all four methods put the way from the gaseous precursor to the film too far uphill, by a mean 1.6 to 1.9 eV a molecule (47% to 57% of the mean size). Their spread doesn't show this error, and how it's shared among the steps is unknown.", "A random 162 steps were searched again on PET-MAD alone, about three times as hard and from another seed. In rev-vdW-DF2 its top was over 0.1 eV lower (about 14% of a typical barrier) in 24, and that much higher in 11. Only 10 of the lower ones were converged saddles that lead to the products, and those were at most 0.5 eV lower.", "As a test of the program alone, VASP made r²SCAN+rVV10 single points on the same structures for 1099 steps of smaller fragments without spin. Its barriers differed from our DFT code's by a mean 0.004 eV (0.6% of their mean size), and by at most 0.03."], "outcome": "The top is a saddle that was converged on DFT's forces, with a negative curvature along its mode. DFT relaxations from its two sides gave the structures before and after it. Those could stop at 0.05 eV/Å, so either may be a shelf and no true minimum.", "top_above_the_reactants_eV": {"rev-vdW-DF2": 0.5, "r²SCAN+rVV10": 0.61, "optB88-vdW": 0.48, "RPBE": 0.49, "range": "0.13 eV, 25% of their mean size (0.13 eV without RPBE)"}, "reaction_energy_eV": {"rev-vdW-DF2": 0.1, "r²SCAN+rVV10": 0.21, "optB88-vdW": 0.07, "RPBE": 0.06, "range": "0.15 eV, 136% of their mean size (0.14 eV without RPBE)", "signs": "agree"}, "rates": {"about": "By transition-state theory, at kT/h over the highest in free energy of the top and the two sides, with no tunnelling, diffusion or count of equivalent paths. Where two fragments meet, a constant is per site, and is to be multiplied by both coverages. The adsorbate's atoms vibrate harmonically on a rigid slab, with imaginary modes and those under 50 cm⁻¹ raised to that, which understates the entropy of what is loosely bound.", "°C": [200, 300, 400], "forward": {"rev-vdW-DF2_zero_point_change_to_the_top_eV": -0.07, "rev-vdW-DF2_prefactor_over_the_top_at_300_°C_per_s": "1.4e+13", "log10_rate_constant_per_s": {"rev-vdW-DF2": [8.5, 9.4, 10.0], "r²SCAN+rVV10": [7.3, 8.4, 9.2], "optB88-vdW": [8.7, 9.5, 10.1], "RPBE": [8.6, 9.5, 10.1], "range": [1.4, 1.1, 0.9], "range_without_RPBE": [1.4, 1.1, 0.9]}}, "backward": {"rev-vdW-DF2_zero_point_change_to_the_top_eV": -0.04, "rev-vdW-DF2_prefactor_over_the_top_at_300_°C_per_s": "7.9e+12", "log10_rate_constant_per_s": {"rev-vdW-DF2": [9.1, 9.8, 10.3], "r²SCAN+rVV10": [9.0, 9.7, 10.2], "optB88-vdW": [8.8, 9.6, 10.1], "RPBE": [8.7, 9.5, 10.0], "range": [0.4, 0.3, 0.3], "range_without_RPBE": [0.3, 0.2, 0.2]}}}, "in_rev-vdW-DF2": {"apart": {"NiH(tmeda)Cl*": "Ni to 4 Al and 1 Ni; N to 1 Al; Cl to 1 Al; H to 1 Al", "Ni(tmeda)Cl*": "Ni to 4 Al and 1 Ni; N to 1 Al; Cl to 1 Al", "H*": "H to 1 Al"}, "along_the_path": {"before": {"eV_against_the_top_on_the_structures_mesh": -0.48, "parting_Ni1–H27_Å": 1.69, "bonded": "Ni to 4 Al and 1 Ni; N to 1 Al; Cl to 1 Al; H to 1 Al"}, "top": {"eV_against_the_top_on_the_structures_mesh": 0.0, "parting_Ni1–H27_Å": 2.93, "bonded": "Ni to 4 Al and 1 Ni; N to 1 Al; Cl to 1 Al; H to 1 Al"}, "after": {"eV_against_the_top_on_the_structures_mesh": -0.12, "parting_Ni1–H27_Å": 3.41, "bonded": "Ni to 4 Al and 1 Ni; N to 1 Al; Cl to 1 Al; H to 2 Al"}}, "at_the_top": {"bonds_to_the_slab_Å": {"Ni1–Al(s)": [2.33, 2.42, 2.51, 2.56], "Ni1–Ni(s)": [2.71], "N17–Al(s)": [2.23], "Cl26–Al(s)": [2.27], "H27–Al(s)": [1.68]}, "own_bonds_Å": {"Ni1–N6": 2.09, "C2–N6": 1.48, "N6–C7": 1.48, "N6–C11": 1.49, "C11–C14": 1.53, "C14–N17": 1.5, "N17–C18": 1.49, "N17–C22": 1.49, "Ni1–Cl26": 2.44}, "bader_charge_e": -2.52, "bader_charges_e": {"Ni1": -0.91, "C2": 0.29, "N6": -0.92, "C7": 0.28, "C11": 0.29, "C14": 0.26, "N17": -1.09, "C18": 0.27, "C22": 0.27, "Cl26": -0.79}, "work_function_eV": {"clean": 4.24, "with_it": 3.11}, "d_band_centre_of_the_bonded_atoms_when_clean_eV": -1.97, "largest_move_of_a_slab_atom_Å": 0.2, "wavenumbers_cm-1": "443i 46 71 75 83 117 139 141 148 161 169 201 219 224 240 255 261 297 307 316 319 337 350 442 453 471 497 516 555 782 803 844 950 970 990 1003 1052 1057 1075 1086 1117 1132 1168 1173 1208 1221 1263 1291 1334 1374 1383 1390 1407 1413 1413 1421 1424 1426 1434 1439 1444 1446 1452 1455 1461 2857 2878 2892 2897 2902 2910 2912 2949 2972 2985 2991 2996 3017 3018 3037 3066", "structure_Å": "Ni1 0.00 0.00 1.36; C2 0.28 0.65 4.25; H3 0.85 0.62 5.20; H4 -0.71 0.23 4.41; H5 0.16 1.70 3.93; N6 0.98 -0.13 3.21; C7 0.94 -1.57 3.59; H8 1.37 -1.71 4.60; H9 -0.10 -1.91 3.58; H10 1.51 -2.16 2.86; C11 2.42 0.27 3.16; H12 2.90 -0.05 4.11; H13 2.89 -0.30 2.34; C14 2.59 1.78 2.97; H15 2.48 2.28 3.95; H16 1.81 2.17 2.30; N17 3.92 2.20 2.41; C18 4.12 3.60 2.86; H19 3.30 4.24 2.49; H20 4.16 3.64 3.96; H21 5.07 3.99 2.45; C22 5.03 1.40 2.98; H23 5.00 1.44 4.09; H24 5.98 1.81 2.63; H25 4.97 0.35 2.65; Cl26 -2.26 0.01 2.30; H27 -0.79 2.82 1.46; Ni(s) -0.20 0.10 -1.34; Al(s) -0.12 2.15 0.07; Al(s) 1.85 0.02 -0.05; Al(s) -2.19 0.06 0.03; Al(s) -0.11 -2.00 0.01; Al(s) 3.93 2.15 0.18"}}, "notes": ["Whatever has over nine atoms other than H is in a wider cell than the rest. Each energy is taken against its own cell's clean slab."], "run_times": ["a search for a fragment's poses with the learned potential PET-MAD (153 atoms): 1,652 s on 16 vCPUs (Intel Xeon).", "a search for a step's saddles with the learned potential PET-MAD (153 atoms): 915 s on 16 vCPUs (AMD EPYC).", "rev-vdW-DF2 search for a saddle and its ends in our DFT code, with the learned potential PET-MAD choosing the steps (153 atoms): 947 s on 16 vCPUs (AMD EPYC).", "rev-vdW-DF2 relaxation of a slab in our DFT code (126 atoms): 69 s on 16 vCPUs (Intel Xeon).", "rev-vdW-DF2 single point on a slab in our DFT code, with a search for lower electronic states, 3 runs (126 to 153 atoms): 41 to 829 s each on 16 vCPUs (AMD EPYC).", "r²SCAN+rVV10 single point on a slab in our DFT code, with a search for lower electronic states, 2 runs (126 to 153 atoms): 308 to 311 s each on 16 vCPUs (AMD EPYC, Intel Xeon).", "optB88-vdW single point on a slab in our DFT code, with a search for lower electronic states, 2 runs (126 to 153 atoms): 131 to 259 s each on 16 vCPUs (Intel Xeon).", "RPBE single point on a slab in our DFT code, with a search for lower electronic states, 2 runs (126 to 153 atoms): 73 to 196 s each on 16 vCPUs (AMD EPYC, Intel Xeon).", "searches for saddles and their ends with a learned potential, and not DFT (153 atoms): 11 s on one shared H100.", "rev-vdW-DF2 force constants of an adsorbate by finite differences in our DFT code, 5 runs (153 atoms): 1,012 to 1,972 s each on 16 vCPUs (AMD EPYC, Intel Xeon)."]}